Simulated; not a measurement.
{"formula": "C15H9Br2NO3", "space_group": "P-1", "property": "spin–orbit splittings at the band edges", "method": {"name": "r²SCAN with spin–orbit coupling", "program": "dft", "known_error": "In our tests on 11 semiconductors with no atom heavier than tellurium, r²SCAN's split-off energies were typically 5% under the measured ones (in Carrier and Wei, arXiv:cond-mat/0403409), while its gaps are usually too narrow, and its spin splittings have had only one test against measurement (Sakano et al., arXiv:1205.3005)."}, "notes": ["The bands, and so the gap, were made self-consistent with spin–orbit coupling, with no atom moved.", "The crystal has an inversion, which with time reversal keeps every level twofold, so no band's spins are split.", "Coordinates of k are in the reciprocal axes of the conventional cell."], "caution": "The crystal's structure or ground state is in some doubt; see the notes after the results.", "values": {"r²SCAN_gap_without_the_coupling_eV": 1.75, "r²SCAN_gap_with_the_coupling_eV": 1.75, "valence_top_at": "near k = (0.04, 0.42, 0.12)", "conduction_bottom_at": "zone-boundary point k = (0.5, 0.5, 0.5)", "valence_spin_splitting_meV": 0, "valence_spin_splitting_coefficient_α_eV_Å": 0, "conduction_spin_splitting_meV": 0, "conduction_spin_splitting_coefficient_α_eV_Å": 0}, "structure": {"cell": {"a": 8.132, "b": 8.629, "c": 10.627, "alpha": 75.15, "beta": 74.41, "gamma": 79.55}, "sites": [["C", "2i", 0.0185, 0.2431, 0.1064], ["C", "2i", 0.0427, 0.327, 0.8312], ["C", "2i", 0.088, 0.7604, 0.0847], ["C", "2i", 0.1, 0.8012, 0.9477], ["C", "2i", 0.1412, 0.2074, 0.2985], ["C", "2i", 0.1495, 0.3323, 0.019], ["C", "2i", 0.1608, 0.375, 0.8809], ["C", "2i", 0.2262, 0.9541, 0.4586], ["C", "2i", 0.2341, 0.0392, 0.327], ["C", "2i", 0.2584, 0.3268, 0.2084], ["C", "2i", 0.2653, 0.3818, 0.0772], ["C", "2i", 0.3123, 0.799, 0.4847], ["C", "2i", 0.3297, 0.9681, 0.2216], ["C", "2i", 0.4062, 0.7278, 0.3795], ["C", "2i", 0.4146, 0.8127, 0.2479], ["H", "2i", 0.0794, 0.2445, 0.3926], ["H", "2i", 0.1793, 0.7971, 0.1256], ["H", "2i", 0.1546, 0.0104, 0.5407], ["H", "2i", 0.2616, 0.4447, 0.8157], ["H", "2i", 0.3072, 0.7346, 0.5873], ["H", "2i", 0.3392, 0.0341, 0.1186], ["H", "2i", 0.3575, 0.4627, 0.0151], ["H", "2i", 0.4733, 0.6069, 0.3995], ["H", "2i", 0.4877, 0.7578, 0.1657], ["O", "2i", 0.0025, 0.7915, 0.7602], ["O", "2i", 0.3606, 0.3227, 0.3885], ["O", "2i", 0.4819, 0.4643, 0.196], ["N", "2i", 0.374, 0.3749, 0.2677], ["Br", "2i", 0.0595, 0.3789, 0.6444], ["Br", "2i", 0.2795, 0.9186, 0.835]], "relaxed_in": "r²SCAN+rVV10", "starting_structure": "a measured one from the Crystallography Open Database"}, "ground_state": {"method": "r²SCAN+rVV10", "program": "dft", "energy_above_hull_meV_per_atom": 410, "magnetic_order": "none"}, "notes_on_the_results": {"notes": ["Without the coupling, neither edge is a threefold level that lies clear of the other bands, so no split-off energy is given.", "The remaining notes are on the crystal's structure and ground state.", "Its volume ends 5% smaller than in the measured structure from which it began. The calculation leaves out thermal and zero-point expansion.", "In our tests on crystals of molecules, so narrow a gap in r²SCAN+rVV10 was typically 25 to 40% narrower than HSE06's, which may itself be too narrow."]}, "run_times": {"this_property": ["r²SCAN single point, 2 runs (60 atoms): 9 s (18 k-points) and 28 s (60 k-points) on 16 vCPUs.", "r²SCAN single point with band energies, 3 runs (60 atoms, 18 k-points): from 18 s (bands at 45 k-points) to 27 s (bands at 60 k-points) on 16 vCPUs (AMD EPYC), summing to 71 s.", "r²SCAN+SOC single point with band energies (60 atoms, 18 k-points, with a search for the band edges over many further k-points): 35 s on 16 vCPUs (Intel Xeon).", "Together these used 38 vCPU-minutes."]}}